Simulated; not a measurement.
{"formula": "Bi6MgO4(PO4)4", "space_group": "P-1", "property": "refractive index and optical absorption", "method": {"name": "r²SCAN with spin–orbit coupling, by independent particles, with the shift that would give HSE06's gap without the coupling, and without excitons, local fields or phonons", "program": "dft", "known_error": "In our tests it missed 15 measured gaps of compounds of Tl, Pb or Bi by 0.4 eV on average, mostly too low, and eight refractive indices were 4% too high."}, "notes": ["Each transition is smeared by 0.1 eV, which limits how well an onset is placed.", "The remaining notes are on the crystal's structure and ground state.", "With spin–orbit coupling a gap in r²SCAN is usually too narrow, so it needn't be nearer the real one than the gap without."], "values": {"refractive_index_at_long_wavelengths": 2.06, "electronic_permittivity": 4.24, "refractive_index_at_589_nm": 2.12, "refractive_index_at_589_nm_by_polarisation": {"at 33° from a": 2.08, "at 49° from b": 2.13, "at 18° from c": 2.14}, "birefringence_at_long_wavelengths": 0.056, "birefringence_at_589_nm": 0.063, "abbe_number": 25, "onset_of_direct_absorption_at_1_per_μm_eV": 4.39, "onset_above_band_gap_eV": 0.12, "onset_of_direct_absorption_at_10_per_μm_eV": 4.69, "direct_absorption_at_589_nm_per_μm": 0, "efficiency_of_an_ideal_solar_cell_0.5_μm_thick_by_direct_absorption_percent": 0.0}, "structure": {"cell": {"a": 6.863, "b": 7.425, "c": 9.189, "alpha": 106.62, "beta": 95.67, "gamma": 110.24}, "sites": [["Bi", "2i", 0.1823, 0.7138, 0.6843], ["Bi", "2i", 0.342, 0.1398, 0.5048], ["Bi", "2i", 0.4301, 0.7791, 0.0835], ["Mg", "1a", 0, 0, 0], ["P", "2i", 0.0628, 0.2697, 0.7697], ["P", "2i", 0.3494, 0.3938, 0.2395], ["O", "2i", 0.0647, 0.8085, 0.4002], ["O", "2i", 0.0667, 0.8209, 0.1235], ["O", "2i", 0.1302, 0.2263, 0.2248], ["O", "2i", 0.1439, 0.5061, 0.8328], ["O", "2i", 0.2509, 0.2001, 0.7575], ["O", "2i", 0.3105, 0.9281, 0.9096], ["O", "2i", 0.3476, 0.6055, 0.3178], ["O", "2i", 0.3863, 0.3666, 0.0747], ["O", "2i", 0.4492, 0.9734, 0.6342], ["O", "2i", 0.4727, 0.6289, 0.6585]], "relaxed_in": "r²SCAN", "starting_structure": "a calculated one from the Open Quantum Materials Database"}, "ground_state": {"method": "r²SCAN", "program": "dft", "energy_above_hull_meV_per_atom": 4, "magnetic_order": "none"}, "notes_on_the_results": {"notes": ["Every transition is moved up by 0.81 eV, which without the coupling would make the least direct gap 4.86 eV, as in HSE06. The coupling narrows r²SCAN's least direct gap by 0.48 eV, to 3.58 eV, which the shift makes 4.39 eV. It narrows r²SCAN's band gap by 0.48 eV, and the same change turns the 4.75 eV in HSE06 into 4.27 eV.", "The polarisations' onsets lie close together: their spread, from where one reaches 1 per μm to where all do, is 0.04 eV.", "Up to 11 eV, the mean ε₂, smoothed by 0.1 eV, has peaks of 5.0 at 5.8 eV and 4.9 at 8.5 eV.", "Without the coupling, by the same functional and shift, absorption would reach 1 per μm at 4.88 eV, which is 0.13 eV above its band gap of 4.75 eV; the spread between polarisations would be 0.08 eV; the index at 589 nm would be 2.06; the Abbe number would be 31.8; a film's efficiency would be 0.0%.", "The remaining notes are on the crystal's structure and ground state.", "Without spin–orbit coupling, a wide gap in r²SCAN of an oxide of Bi is typically within about 10% of the measured edge of absorption."]}, "run_times": {"this_property": ["r²SCAN single point (31 atoms, 36 k-points): 13 s on 16 vCPUs (AMD EPYC).", "HSE06 single point with band energies (31 atoms, 18 k-points, bands at 9 k-points): 43 s on 16 vCPUs (AMD EPYC).", "r²SCAN+SOC single point with band energies (31 atoms, 36 k-points, with a search for the band edges over many further k-points): 37 s on 16 vCPUs (AMD EPYC).", "r²SCAN+SOC single point with independent-particle optics (31 atoms, 36 k-points, 288-point k-mesh for the optics, 420 bands): 14 min on 16 vCPUs (Intel Xeon).", "r²SCAN single point with independent-particle optics, 2 runs (31 atoms, 210 bands): 52 s (48 k-points, k·p interpolation between the k-points) and 86 s (36 k-points, 288-point k-mesh for the optics) on 16 vCPUs (AMD EPYC).", "Together these used 4.7 vCPU-hours."]}}